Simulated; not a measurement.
{"material": "amorphous Hf₀.₉Al₀.₁O₁.₉₅ on Si", "family": "amorphous insulators on silicon, germanium and other cubic channels", "design": {"channel": "Si", "host": "Hf", "guest": "Al", "share": 0.1, "nitrogen": 0}, "what": "one periodic stack of amorphous Hf₀.₉Al₀.₁O₁.₉₅ and Si(001), with two interfaces", "formula": "Al4Hf34O90Si88", "method": "A stack is periodic, with two abrupt interfaces on Si(001), and has no native oxide, interlayer, hydrogen or fixed charge. The insulator has just enough extra anions to take the electrons of the faces' cut bonds. The insulator was melted and quenched between the faces by the learned potential PET-MAD, with every mass set to 25 u, under restraints that keep the channel whole, its back bonds free of anions, the anions apart and the film unpolarised. Then r²SCAN relaxed it for up to about eight steps at one k-point, with the channel's inner planes held, and lined up the two sides by the potentials at their atoms. The insulator's edges are medians over 6 cells of the glass alone, which PET-MAD quenched and r²SCAN relaxed. They are from PBE0 with 1/ε∞ of exact exchange, in one snapshot of PET-MAD's zero-point and 300 K vibrations. The channel's edges are HSE06's at r²SCAN's lattice, with the valence edge raised as spin–orbit coupling raises r²SCAN's. The code is our DFT code, but for the channel's lattice and spin–orbit shift and the glass's ε∞, which are VASP's.", "check_against_measurements": {"summary": "This method failed its check, against internal photoemission from one group on 12 channels and photoemission from seven groups on silicon. Between channels, a change in the insulator's conduction edge over the channel's valence edge was 0.68 eV off (root mean square), where 0.5 was allowed and predicting no change gives 0.70. A change of insulator was 0.69 eV off for electrons, against 0.64, and 0.87 for holes, against 0.92. Without silica, both were about twice as far off as predicting no change. Against internal photoemission, the conduction edges of insulators other than silica lay 0.5 eV too low on silicon, on average, and 0.5 eV too high on germanium. Barriers for holes were 0.7 eV too high on average, and Al₂O₃'s and HfO₂'s on silicon 0.9 to 2.3 eV too high. Nine of the alloy channels weren't compared, SiGe among them. The channel's gap, which the barrier for electrons subtracts, is unchecked, as are the density, the permittivity and the bonds.", "properties": {}}, "caveats": ["The potential feels no long-range field, and it sets where the ions near the interface end up, and so the interface's dipole. Melting eight pairs again in r²SCAN moved their mean barriers by up to 0.7 eV, and the standard errors leave that out.", "A stack has a gap if r²SCAN gives it over 0.3 eV at its one k-point. The others are averaged in, and the mean is unsound if they are the majority.", "By our own rule, a cell is partly crystallised if its cations' strongest Bragg peak is over half a perfect crystal's. Glassy ones have 0.15 to 0.4 of it, and some lie between.", "The hybrid's gaps of these glasses can miss those of real films by about 2 eV either way. Silica's is 9.9 eV against a measured 8.9 (Afanas'ev and Stesmans, 2000)."], "against_photoemission": "This very pair wasn't compared. In the check's HfO₂ on Si, the insulator's conduction edge over the channel's valence edge is 0.65 eV below the median of 3 series of measurements (whose values span 0.1 eV), and the barrier for holes is 1.12 eV above the median of 6 series of measurements (whose values span 0.6 eV). In the check's Hf₀.₉Si₀.₁O₂ on Si, the insulator's conduction edge over the channel's valence edge is 0.25 eV below one group's measured value, and the barrier for holes is 0.63 eV above one group's measured value. This design may miss by another amount.", "this_stack": {"electron_barrier_ev": 0.895, "hole_barrier_ev": 4.053, "r2scan_gap_at_one_k_point_ev": 1.213}, "mean_of_all_stacks": {"electron_barrier_ev": 1.176, "hole_barrier_ev": 3.774, "percent_with_a_gap": 100.0}, "partly_crystallised": false, "strongest_bragg_peak_of_the_cations": 0.231, "mean_atom_of_the_channel_faces": {"bonds_to_insulator_anions": 2.0, "bonds_to_insulator_cations": 0.0, "bonds_along_the_face": 0.0, "share_with_under_four_bonds": 0.0}, "largest_force_left_ev_angstrom": 0.05, "quench_ps": 13.8, "structure_from_learned_potential": {"lattice_angstrom": [[10.88, 0.0, 0.0], [0.0, 10.88, 0.0], [0.0, 0.0, 30.235]], "sites_fractional": [["Si", 0.016, 0.038, 0.4497], ["Si", 0.227, 0.2364, 0.452], ["Si", 0.971, 0.4709, 0.4515], ["Si", 0.2762, 0.773, 0.4493], ["Si", 0.4797, 0.9806, 0.4603], ["Si", 0.7662, 0.2662, 0.4496], ["Si", 0.5221, 0.5157, 0.4571], ["Si", 0.7345, 0.7133, 0.4477], ["Si", 0.1218, 0.3743, 0.4059], ["Si", 0.3752, 0.1233, 0.4103], ["Si", 0.1228, 0.8798, 0.4083], ["Si", 0.3819, 0.6237, 0.4078], ["Si", 0.6212, 0.3756, 0.4073], ["Si", 0.8751, 0.1318, 0.4024], ["Si", 0.6257, 0.8751, 0.4111], ["Si", 0.873, 0.6121, 0.4023], ["Si", 0.0014, 0.2535, 0.3584], ["Si", 0.251, 0.0007, 0.3617], ["Si", 0.0001, 0.7499, 0.3618], ["Si", 0.2509, 0.5017, 0.3622], ["Si", 0.4976, 0.2477, 0.3626], ["Si", 0.7478, 0.9979, 0.3619], ["Si", 0.5026, 0.7522, 0.3618], ["Si", 0.7449, 0.4934, 0.3587], ["Si", 0.125, 0.125, 0.3149], ["Si", 0.375, 0.375, 0.3149], ["Si", 0.125, 0.625, 0.3149], ["Si", 0.375, 0.875, 0.3149], ["Si", 0.625, 0.125, 0.3149], ["Si", 0.875, 0.375, 0.3149], ["Si", 0.625, 0.625, 0.3149], ["Si", 0.875, 0.875, 0.3149], ["Si", 0.0, 0.0, 0.2699], ["Si", 0.25, 0.25, 0.2699], ["Si", 0.0, 0.5, 0.2699], ["Si", 0.25, 0.75, 0.2699], ["Si", 0.5, 0.0, 0.2699], ["Si", 0.75, 0.25, 0.2699], ["Si", 0.5, 0.5, 0.2699], ["Si", 0.75, 0.75, 0.2699], ["Si", 0.125, 0.375, 0.2249], ["Si", 0.375, 0.125, 0.2249], ["Si", 0.125, 0.875, 0.2249], ["Si", 0.375, 0.625, 0.2249], ["Si", 0.625, 0.375, 0.2249], ["Si", 0.875, 0.125, 0.2249], ["Si", 0.625, 0.875, 0.2249], ["Si", 0.875, 0.625, 0.2249], ["Si", 0.0, 0.25, 0.1799], ["Si", 0.25, 0.0, 0.1799], ["Si", 0.0, 0.75, 0.1799], ["Si", 0.25, 0.5, 0.1799], ["Si", 0.5, 0.25, 0.1799], ["Si", 0.75, 0.0, 0.1799], ["Si", 0.5, 0.75, 0.1799], ["Si", 0.75, 0.5, 0.1799], ["Si", 0.125, 0.125, 0.1349], ["Si", 0.375, 0.375, 0.1349], ["Si", 0.125, 0.625, 0.1349], ["Si", 0.375, 0.875, 0.1349], ["Si", 0.625, 0.125, 0.1349], ["Si", 0.875, 0.375, 0.1349], ["Si", 0.625, 0.625, 0.1349], ["Si", 0.875, 0.875, 0.1349], ["Si", 0.9998, 0.0005, 0.0887], ["Si", 0.2493, 0.2486, 0.089], ["Si", 0.998, 0.5027, 0.0914], ["Si", 0.2489, 0.7526, 0.0902], ["Si", 0.4997, 0.9976, 0.0877], ["Si", 0.7479, 0.2501, 0.0907], ["Si", 0.4973, 0.5022, 0.0897], ["Si", 0.7466, 0.7533, 0.0881], ["Si", 0.1223, 0.3783, 0.0471], ["Si", 0.3669, 0.119, 0.0426], ["Si", 0.1287, 0.8785, 0.0436], ["Si", 0.3697, 0.6249, 0.045], ["Si", 0.6214, 0.3758, 0.0461], ["Si", 0.8689, 0.1228, 0.0452], ["Si", 0.6239, 0.8729, 0.0391], ["Si", 0.8739, 0.6258, 0.0457], ["Si", 0.9779, 0.2706, 0.0053], ["Si", 0.2713, 0.9722, 0.9924], ["Si", 0.0171, 0.7352, 0.0028], ["Si", 0.219, 0.5243, 0.0011], ["Si", 0.5088, 0.2346, 0.0027], ["Si", 0.7227, 0.0317, 0.9957], ["Si", 0.4757, 0.7581, 0.9973], ["Si", 0.772, 0.4757, 0.0031], ["Hf", 0.6825, 0.7124, 0.7113], ["O", 0.7458, 0.9168, 0.5461], ["Hf", 0.3965, 0.0006, 0.5769], ["O", 0.1177, 0.6293, 0.9887], ["O", 0.4218, 0.8779, 0.8861], ["O", 0.1754, 0.6379, 0.5877], ["O", 0.7639, 0.9211, 0.7373], ["O", 0.0976, 0.2689, 0.6707], ["O", 0.5022, 0.8082, 0.5889], ["Hf", 0.5839, 0.9906, 0.7342], ["O", 0.4519, 0.1305, 0.8551], ["O", 0.0894, 0.9003, 0.6625], ["O", 0.3231, 0.5819, 0.6636], ["Al", 0.0635, 0.1685, 0.9092], ["O", 0.4523, 0.289, 0.6114], ["O", 0.0082, 0.8186, 0.5464], ["Hf", 0.6, 0.5692, 0.9118], ["Hf", 0.9379, 0.2268, 0.6353], ["Hf", 0.3839, 0.6838, 0.7153], ["O", 0.2544, 0.807, 0.742], ["O", 0.4239, 0.5326, 0.5896], ["Hf", 0.0777, 0.9363, 0.5976], ["O", 0.1384, 0.0216, 0.7403], ["O", 0.3945, 0.0425, 0.7294], ["O", 0.1525, 0.8955, 0.8596], ["O", 0.9329, 0.004, 0.493], ["O", 0.2527, 0.8772, 0.5793], ["O", 0.017, 0.5268, 0.4984], ["O", 0.5283, 0.8161, 0.7203], ["Hf", 0.3021, 0.0078, 0.8782], ["O", 0.5716, 0.1333, 0.7826], ["O", 0.3388, 0.9361, 0.8089], ["O", 0.1239, 0.132, 0.4671], ["O", 0.5478, 0.6013, 0.6868], ["Hf", 0.9727, 0.1229, 0.7514], ["O", 0.2249, 0.3708, 0.5835], ["O", 0.3174, 0.3378, 0.6762], ["Hf", 0.3436, 0.3593, 0.9125], ["O", 0.6024, 0.6847, 0.8598], ["O", 0.0857, 0.2679, 0.7636], ["Al", 0.8065, 0.0756, 0.8947], ["O", 0.04, 0.2184, 0.9613], ["O", 0.6312, 0.0883, 0.6837], ["O", 0.2657, 0.4685, 0.9536], ["Hf", 0.7933, 0.4925, 0.6344], ["Hf", 0.3396, 0.6933, 0.6071], ["O", 0.7199, 0.5218, 0.9562], ["O", 0.3142, 0.0536, 0.639], ["O", 0.4777, 0.4572, 0.8815], ["O", 0.373, 0.8761, 0.4691], ["O", 0.5172, 0.0206, 0.5121], ["Hf", 0.3731, 0.359, 0.5479], ["Hf", 0.2454, 0.2314, 0.6238], ["Hf", 0.1505, 0.8944, 0.7903], ["Hf", 0.6238, 0.2197, 0.6391], ["O", 0.9565, 0.9742, 0.7917], ["Hf", 0.3762, 0.1264, 0.7882], ["O", 0.9954, 0.26, 0.8642], ["O", 0.7138, 0.8268, 0.6608], ["O", 0.8743, 0.3715, 0.9904], ["Al", 0.8801, 0.8713, 0.5164], ["O", 0.7109, 0.2003, 0.494], ["O", 0.0784, 0.6703, 0.892], ["Al", 0.6149, 0.1271, 0.8399], ["O", 0.5651, 0.334, 0.6955], ["O", 0.3017, 0.5244, 0.7485], ["O", 0.3449, 0.8058, 0.6631], ["Hf", 0.6841, 0.8034, 0.5966], ["O", 0.3192, 0.3063, 0.7825], ["O", 0.0284, 0.459, 0.8197], ["O", 0.4771, 0.4564, 0.5028], ["O", 0.8277, 0.2377, 0.7757], ["Hf", 0.1525, 0.2947, 0.8273], ["Hf", 0.9427, 0.6017, 0.7516], ["Hf", 0.7856, 0.8815, 0.8066], ["O", 0.23, 0.0121, 0.9418], ["O", 0.2552, 0.4372, 0.8509], ["Hf", 0.8512, 0.3492, 0.8345], ["O", 0.8163, 0.4711, 0.7807], ["O", 0.6275, 0.6217, 0.4675], ["O", 0.8691, 0.3668, 0.4658], ["O", 0.7633, 0.0155, 0.945], ["O", 0.8259, 0.7489, 0.488], ["Hf", 0.6702, 0.5703, 0.8104], ["O", 0.5943, 0.8867, 0.799], ["O", 0.7209, 0.0046, 0.8519], ["O", 0.6429, 0.4119, 0.6199], ["O", 0.2174, 0.2234, 0.8938], ["O", 0.9645, 0.8076, 0.9601], ["O", 0.072, 0.1197, 0.6024], ["O", 0.7634, 0.6443, 0.5988], ["O", 0.579, 0.4191, 0.7868], ["Hf", 0.1407, 0.6018, 0.8397], ["O", 0.7726, 0.5304, 0.7031], ["Hf", 0.4599, 0.4509, 0.6501], ["O", 0.6143, 0.1345, 0.9912], ["Hf", 0.0028, 0.8395, 0.8972], ["O", 0.7647, 0.7008, 0.7765], ["O", 0.2827, 0.3104, 0.4929], ["Hf", 0.2591, 0.9478, 0.6918], ["O", 0.7385, 0.2188, 0.8678], ["O", 0.3762, 0.866, 0.9848], ["O", 0.7756, 0.1761, 0.5965], ["O", 0.5652, 0.0738, 0.5948], ["O", 0.8936, 0.9096, 0.6144], ["Hf", 0.4591, 0.7927, 0.83], ["Hf", 0.3985, 0.4843, 0.8023], ["O", 0.2233, 0.7063, 0.4934], ["Hf", 0.8918, 0.9005, 0.679], ["O", 0.797, 0.2945, 0.6771], ["Hf", 0.6856, 0.0901, 0.5444], ["O", 0.8685, 0.8031, 0.8576], ["O", 0.9283, 0.3946, 0.6117], ["O", 0.4516, 0.282, 0.9557], ["O", 0.9027, 0.732, 0.7072], ["O", 0.5161, 0.6797, 0.9536], ["O", 0.0603, 0.7113, 0.7912], ["O", 0.9673, 0.0396, 0.8974], ["O", 0.3273, 0.1582, 0.561], ["O", 0.0544, 0.5048, 0.7169], ["Hf", 0.0936, 0.6591, 0.5325], ["O", 0.3191, 0.6557, 0.8301], ["Hf", 0.7131, 0.3575, 0.7327], ["Hf", 0.1842, 0.3795, 0.7192], ["O", 0.9213, 0.0842, 0.6906], ["O", 0.5045, 0.6399, 0.781], ["O", 0.2079, 0.113, 0.8217], ["O", 0.7423, 0.4808, 0.8632]]}, "structure_after_r2scan": {"lattice_angstrom": [[10.88, 0.0, 0.0], [0.0, 10.88, 0.0], [0.0, 0.0, 30.235]], "sites_fractional": [["Si", 0.0174, 0.0377, 0.4486], ["Si", 0.2286, 0.2334, 0.4494], ["Si", 0.9735, 0.4719, 0.4499], ["Si", 0.2787, 0.7738, 0.4484], ["Si", 0.4831, 0.9789, 0.4581], ["Si", 0.7693, 0.2685, 0.448], ["Si", 0.5254, 0.5169, 0.4551], ["Si", 0.7374, 0.713, 0.4468], ["Si", 0.1239, 0.3751, 0.4054], ["Si", 0.3785, 0.1223, 0.4096], ["Si", 0.1233, 0.8783, 0.4085], ["Si", 0.3828, 0.6241, 0.4075], ["Si", 0.6226, 0.3758, 0.4066], ["Si", 0.8765, 0.1317, 0.402], ["Si", 0.6289, 0.8746, 0.4107], ["Si", 0.8749, 0.6127, 0.4017], ["Si", 0.0023, 0.2543, 0.358], ["Si", 0.2514, 0.0003, 0.3615], ["Si", 0.0009, 0.7501, 0.3612], ["Si", 0.2519, 0.5024, 0.3615], ["Si", 0.4987, 0.2482, 0.3618], ["Si", 0.7488, 0.9986, 0.3613], ["Si", 0.5034, 0.7522, 0.3614], ["Si", 0.746, 0.4939, 0.3582], ["Si", 0.125, 0.125, 0.3149], ["Si", 0.375, 0.375, 0.3149], ["Si", 0.125, 0.625, 0.3149], ["Si", 0.375, 0.875, 0.3149], ["Si", 0.625, 0.125, 0.3149], ["Si", 0.875, 0.375, 0.3149], ["Si", 0.625, 0.625, 0.3149], ["Si", 0.875, 0.875, 0.3149], ["Si", 0.0, 0.0, 0.2699], ["Si", 0.25, 0.25, 0.2699], ["Si", 0.0, 0.5, 0.2699], ["Si", 0.25, 0.75, 0.2699], ["Si", 0.5, 0.0, 0.2699], ["Si", 0.75, 0.25, 0.2699], ["Si", 0.5, 0.5, 0.2699], ["Si", 0.75, 0.75, 0.2699], ["Si", 0.125, 0.375, 0.2249], ["Si", 0.375, 0.125, 0.2249], ["Si", 0.125, 0.875, 0.2249], ["Si", 0.375, 0.625, 0.2249], ["Si", 0.625, 0.375, 0.2249], ["Si", 0.875, 0.125, 0.2249], ["Si", 0.625, 0.875, 0.2249], ["Si", 0.875, 0.625, 0.2249], ["Si", 0.0, 0.25, 0.1799], ["Si", 0.25, 0.0, 0.1799], ["Si", 0.0, 0.75, 0.1799], ["Si", 0.25, 0.5, 0.1799], ["Si", 0.5, 0.25, 0.1799], ["Si", 0.75, 0.0, 0.1799], ["Si", 0.5, 0.75, 0.1799], ["Si", 0.75, 0.5, 0.1799], ["Si", 0.125, 0.125, 0.1349], ["Si", 0.375, 0.375, 0.1349], ["Si", 0.125, 0.625, 0.1349], ["Si", 0.375, 0.875, 0.1349], ["Si", 0.625, 0.125, 0.1349], ["Si", 0.875, 0.375, 0.1349], ["Si", 0.625, 0.625, 0.1349], ["Si", 0.875, 0.875, 0.1349], ["Si", 0.9998, 0.0007, 0.0885], ["Si", 0.25, 0.2482, 0.0888], ["Si", 0.999, 0.502, 0.0911], ["Si", 0.2494, 0.7527, 0.0898], ["Si", 0.5004, 0.9972, 0.0871], ["Si", 0.7488, 0.2498, 0.0904], ["Si", 0.4985, 0.5015, 0.0894], ["Si", 0.7472, 0.7529, 0.0878], ["Si", 0.1237, 0.3776, 0.0463], ["Si", 0.3686, 0.1203, 0.0413], ["Si", 0.1282, 0.8788, 0.0427], ["Si", 0.3718, 0.6253, 0.0445], ["Si", 0.624, 0.3764, 0.0453], ["Si", 0.8711, 0.1244, 0.0442], ["Si", 0.6263, 0.8738, 0.0377], ["Si", 0.8747, 0.6254, 0.0452], ["Si", 0.9801, 0.2715, 0.0039], ["Si", 0.273, 0.9717, 0.9924], ["Si", 0.0186, 0.7332, 0.0024], ["Si", 0.2207, 0.5254, 0.0016], ["Si", 0.5138, 0.2346, 0.0022], ["Si", 0.7261, 0.0337, 0.995], ["Si", 0.4764, 0.7588, 0.9967], ["Si", 0.7758, 0.4749, 0.0024], ["Hf", 0.6919, 0.7156, 0.7083], ["O", 0.7537, 0.9153, 0.5458], ["Hf", 0.4087, 0.997, 0.5746], ["O", 0.1195, 0.6288, 0.9872], ["O", 0.4301, 0.8713, 0.8859], ["O", 0.1833, 0.6388, 0.5875], ["O", 0.7772, 0.9281, 0.7366], ["O", 0.1076, 0.2773, 0.6663], ["O", 0.5097, 0.8126, 0.5888], ["Hf", 0.5966, 0.9928, 0.7333], ["O", 0.467, 0.1184, 0.8547], ["O", 0.101, 0.9029, 0.6612], ["O", 0.3277, 0.5773, 0.6654], ["Al", 0.077, 0.1648, 0.9089], ["O", 0.4641, 0.2881, 0.6102], ["O", 0.0159, 0.8183, 0.5456], ["Hf", 0.6062, 0.5728, 0.9113], ["Hf", 0.9476, 0.2291, 0.6318], ["Hf", 0.3932, 0.6808, 0.7164], ["O", 0.2657, 0.8067, 0.7417], ["O", 0.4375, 0.54, 0.5909], ["Hf", 0.0876, 0.9373, 0.5963], ["O", 0.1532, 0.0226, 0.7388], ["O", 0.408, 0.0418, 0.7292], ["O", 0.1632, 0.8914, 0.8586], ["O", 0.9343, 0.0052, 0.4925], ["O", 0.2619, 0.8786, 0.5787], ["O", 0.0227, 0.5291, 0.4965], ["O", 0.5396, 0.816, 0.7207], ["Hf", 0.3125, 0.001, 0.8785], ["O", 0.5879, 0.1323, 0.7822], ["O", 0.3502, 0.9329, 0.8084], ["O", 0.1257, 0.1309, 0.4659], ["O", 0.5547, 0.6043, 0.6851], ["Hf", 0.992, 0.1273, 0.7505], ["O", 0.2397, 0.3705, 0.5823], ["O", 0.3297, 0.3354, 0.6751], ["Hf", 0.3492, 0.3646, 0.9129], ["O", 0.6148, 0.6865, 0.8587], ["O", 0.1125, 0.2727, 0.76], ["Al", 0.8204, 0.0774, 0.8948], ["O", 0.042, 0.2195, 0.9594], ["O", 0.6444, 0.0944, 0.6833], ["O", 0.2697, 0.4705, 0.9538], ["Hf", 0.8045, 0.4896, 0.634], ["Hf", 0.3463, 0.6921, 0.6077], ["O", 0.7244, 0.5247, 0.9554], ["O", 0.3273, 0.0528, 0.6381], ["O", 0.4844, 0.4612, 0.8795], ["O", 0.3749, 0.877, 0.4689], ["O", 0.5252, 0.0181, 0.5104], ["Hf", 0.381, 0.3493, 0.5437], ["Hf", 0.2584, 0.2306, 0.6222], ["Hf", 0.1619, 0.8965, 0.7897], ["Hf", 0.6342, 0.2201, 0.6368], ["O", 0.971, 0.976, 0.7894], ["Hf", 0.3913, 0.1223, 0.7896], ["O", 0.0082, 0.2535, 0.8619], ["O", 0.7191, 0.8409, 0.6602], ["O", 0.8768, 0.3716, 0.9877], ["Al", 0.8869, 0.8696, 0.5155], ["O", 0.7126, 0.2036, 0.4928], ["O", 0.0871, 0.6688, 0.8898], ["Al", 0.6291, 0.1241, 0.8398], ["O", 0.5795, 0.3374, 0.6938], ["O", 0.3089, 0.5175, 0.7502], ["O", 0.3563, 0.8027, 0.6637], ["Hf", 0.691, 0.8078, 0.5968], ["O", 0.3472, 0.3022, 0.7915], ["O", 0.04, 0.4542, 0.8193], ["O", 0.4806, 0.455, 0.501], ["O", 0.848, 0.2424, 0.7741], ["Hf", 0.1672, 0.295, 0.8268], ["Hf", 0.9497, 0.6083, 0.7487], ["Hf", 0.7982, 0.8832, 0.8053], ["O", 0.2322, 0.0131, 0.9408], ["O", 0.2612, 0.4419, 0.8516], ["Hf", 0.8657, 0.3506, 0.8337], ["O", 0.8309, 0.4753, 0.7796], ["O", 0.6301, 0.6224, 0.467], ["O", 0.8711, 0.369, 0.4648], ["O", 0.7737, 0.0177, 0.9446], ["O", 0.8298, 0.7485, 0.4871], ["Hf", 0.6839, 0.5715, 0.8095], ["O", 0.606, 0.8888, 0.7986], ["O", 0.7379, 0.0045, 0.8512], ["O", 0.6544, 0.4119, 0.6181], ["O", 0.2288, 0.2257, 0.8929], ["O", 0.9667, 0.8013, 0.9581], ["O", 0.0845, 0.1205, 0.6005], ["O", 0.7685, 0.6486, 0.6029], ["O", 0.5947, 0.4211, 0.7849], ["Hf", 0.1497, 0.6016, 0.8378], ["O", 0.7798, 0.5328, 0.7021], ["Hf", 0.4703, 0.4514, 0.6491], ["O", 0.6157, 0.1337, 0.9875], ["Hf", 0.0109, 0.8363, 0.8965], ["O", 0.7729, 0.7039, 0.7737], ["O", 0.2847, 0.3057, 0.4911], ["Hf", 0.273, 0.9476, 0.6911], ["O", 0.7515, 0.2187, 0.8665], ["O", 0.3761, 0.8648, 0.9823], ["O", 0.7862, 0.1755, 0.5945], ["O", 0.5763, 0.0733, 0.5932], ["O", 0.9036, 0.9169, 0.6136], ["Hf", 0.4708, 0.7916, 0.8292], ["Hf", 0.4107, 0.4824, 0.8043], ["O", 0.228, 0.7063, 0.4932], ["Hf", 0.9023, 0.9077, 0.6779], ["O", 0.8125, 0.3018, 0.6748], ["Hf", 0.6947, 0.089, 0.5418], ["O", 0.881, 0.7993, 0.8548], ["O", 0.9374, 0.3951, 0.6076], ["O", 0.4584, 0.2882, 0.9552], ["O", 0.9082, 0.7364, 0.7037], ["O", 0.5179, 0.6803, 0.9524], ["O", 0.0687, 0.711, 0.7886], ["O", 0.98, 0.0364, 0.8962], ["O", 0.3405, 0.1568, 0.5591], ["O", 0.0568, 0.5117, 0.7122], ["Hf", 0.0996, 0.6574, 0.5319], ["O", 0.328, 0.6578, 0.8288], ["Hf", 0.7257, 0.36, 0.7316], ["Hf", 0.1895, 0.3899, 0.7133], ["O", 0.937, 0.0911, 0.6901], ["O", 0.5136, 0.6384, 0.7807], ["O", 0.2181, 0.1089, 0.8206], ["O", 0.755, 0.4816, 0.8617]]}, "definitions": "The barrier for holes is the channel's valence edge less the insulator's, and that for electrons is the insulator's conduction edge less the channel's. By our own rule, the glass's valence edge passes over one filled level for every 20 anions, which in oxides usually puts it 0.2 to 0.7 eV under the highest, and with nitrogen can put it further. Its conduction edge passes over up to as many empty levels that are spread over fewer than ten atoms.", "run_times": ["r²SCAN and HSE06 on the channel's crystal in our DFT code (8 atoms): 26 s on 16 vCPUs (Intel Xeon).", "melt, quench and vibrations of the glass with PET-MAD, 6 runs (103 atoms): 2,058 to 2,235 s each on 4 vCPUs (AMD EPYC).", "r²SCAN relaxation of the glass in our DFT code, 6 runs (103 atoms): 117 to 565 s each on 16 vCPUs (AMD EPYC, Intel Xeon).", "levels of the glass in our DFT code, once with HSE06 and twice with dielectric-dependent PBE0, 6 runs (103 atoms): 446 to 1,844 s each on 16 vCPUs (AMD EPYC, Intel Xeon).", "melt and quench of the insulator on the channel with PET-MAD, 10 runs (216 atoms): 785 to 1,199 s each on 16 vCPUs (AMD EPYC, Intel Xeon).", "r²SCAN relaxation of the stack in our DFT code, 10 runs (216 atoms): 155 to 498 s each on 16 vCPUs (AMD EPYC, Intel Xeon)."]}